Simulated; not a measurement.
{"formula": "Sr2YAlCr2O7", "space_group": "Ima2", "property": "Bader charges", "method": {"name": "r²SCAN+U (U = 1 eV on Cr), with Bader's analysis of the density", "program": "our DFT code", "known_error": "In our tests on over 100 crystals, our DFT code's and VASP's mean charges of an element differed by 0.01 e in the median, and by about 0.3 e at most, in perchlorates, where our DFT code's match a calculation with all the electrons."}, "notes": ["Sites are numbered by element in the order of the structure's list, and are given only where an element's atoms differ by 0.05 e or more.", "A Bader charge is not an oxidation state: in a salt it's usually smaller, and in an alloy it also counts how the atoms share the space.", "Our own script averages the atoms' charges, and gives any maximum of the density on a bond between two like atoms of a non-metal or metalloid to those atoms.", "The remaining notes are on the crystal's structure and ground state.", "In our tests on oxides, the gap in r²SCAN with a U missed measured ones by 0.5 eV on average, and was about as often too wide as too narrow.", "r²SCAN+U can choose the wrong magnetic order, or give one to a crystal that really has none."], "caution": "The crystal's structure or ground state is in some doubt; see the notes after the results.", "values": {"mean_charges_e": {"Sr": 1.6, "Y": 2.16, "Al": 2.54, "Cr": 1.36, "O": -1.52}, "charges_of_unlike_sites_e": {"O1": -1.7, "O2": -1.42, "O3": -1.42, "O4": -1.62}, "mean_basin_volumes_Å3": {"Sr": 16.6, "Y": 12.2, "Al": 3.6, "Cr": 10.5, "O": 14.3}}, "structure": {"cell": {"a": 22.187, "b": 5.613, "c": 5.465}, "sites": [["Sr", "8c", 0.1547, 0.0207, 0], ["Y", "4a", 0, 0, 0.0032], ["Al", "4b", 0.25, 0.5742, 0.9751], ["Cr", "8c", 0.0702, 0.5007, 0.0073], ["O", "4b", 0.25, 0.6625, 0.66], ["O", "8c", 0.0654, 0.2253, 0.2321], ["O", "8c", 0.0694, 0.7236, 0.2848], ["O", "8c", 0.1795, 0.0558, 0.5257]], "relaxed_in": "r²SCAN+U (U = 1 eV on Cr)", "starting_structure": "a calculated one from the Materials Project"}, "ground_state": {"method": "r²SCAN+U", "program": "our DFT code", "energy_above_hull_meV_per_atom": 50, "magnetic_order": "antiferromagnetic"}, "notes_on_the_results": {"notes": ["The remaining notes are on the crystal's structure and ground state.", "The lowest calculated mixture of competing phases rests on the fitted energy of Cr, with which that metal's compounds are usually off by 0.1 eV for each of its atoms, and seldom by over 0.3. Alloys and other metal-rich compounds of Cr are left out in r²SCAN+U, and one of them might lower the mixture."]}, "run_times": {"this_property": ["Our DFT code, r²SCAN+U single point with Bader charges (26 atoms, 147 k-points, spin-polarised): 66 s on 16 vCPUs (AMD EPYC)."]}}